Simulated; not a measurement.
{"formula": "Mg3ZnO4", "space_group": "P4/mmm", "property": "point defect", "of": {"defect": "F on O's site", "site": ["O", "2g", 0, 0, 0.2476]}, "method": {"name": "r²SCAN supercell at one k-point, searched from several starting structures in PBEsol, corrected for its size, and set against HSE06's band edges", "program": "VASP 6.6.1, with our DFT code for the band edges and the permittivity, and pydefect 0.10.1 for the correction", "known_error": "Twenty donors' levels were 0.15 eV from measured ones on average, but the seven deeper than 0.1 eV were 0.4 off and the worst 1.4; formation energies were 0.5 eV off for Schottky and Frenkel pairs, nearly all in halides, and a like calculation of neutral oxygen vacancies was 0.8 eV off."}, "notes": ["The remaining notes are on the crystal's structure and ground state.", "The gap in r²SCAN is typically 20 to 30% too narrow, by our tests."], "caution": "Some of these results are doubtful; see the notes after them.", "values": {"host_band_gap_eV": 4.52, "stable_charges": [1, 0], "transition_levels": [{"charges": "+1/0", "above_valence_band_eV": 4.49, "below_conduction_band_eV": 0.03, "kind": "shallow donor"}], "formation_energy_with_fermi_level_at_valence_band_top_eV": {"+1": -1.8, "0": 2.69}, "formation_energy_with_fermi_level_in_mid_gap_eV": 0.46, "growth_for_these_energies": {"favours_the_defect": "most", "chemical_potentials_from_elements_at_0_K_eV": {"F": -4.42, "O": -3.27}, "in_equilibrium_with": ["the phases into which the crystal would decompose, in its place", "elemental Zn", "solid MgO from the Materials Project", "solid ZnO from the Materials Project", "solid MgF₂ from the Materials Project"]}}, "structure": {"cell": {"a": 2.987, "c": 8.439}, "sites": [["Mg", "1a", 0, 0, 0], ["Mg", "2h", 0.5, 0.5, 0.2505], ["Zn", "1b", 0, 0, 0.5], ["O", "1c", 0.5, 0.5, 0], ["O", "1d", 0.5, 0.5, 0.5], ["O", "2g", 0, 0, 0.2476]], "relaxed_in": "r²SCAN", "starting_structure": "a calculated one from the Alexandria database"}, "ground_state": {"method": "r²SCAN", "program": "our DFT code", "energy_above_hull_meV_per_atom": 24, "magnetic_order": "none"}, "notes_on_the_results": {"notes": ["Charges from +1 to −1 were calculated, in a supercell of 96 atoms whose images lie 10.3 Å apart. There, at one mean-value k-point, away from Γ, VASP relaxed 13 defect structures with PBEsol, and then, with r²SCAN, the best at each charge that the defect held. A relaxation stops, often at its first step in the second functional, once it is predicted to gain under 4 meV more in the first or 8 meV in the second, and that gain is counted. One that runs out of steps may have up to 50 meV left. The size correction (after Kumagai and Oba) uses a static permittivity of 11.9 to 12.4 by axis. Of three sites it is on the one that is lowest at a charge of +1, by 0.01 and 0.03 eV in PBEsol. Its other charges were started only there, and on another site its levels may differ.", "Aligned by the mean electrostatic potential, HSE06's valence-band top lies 1.00 eV below r²SCAN's, and its conduction-band bottom 0.18 eV above r²SCAN's, whose gap is 3.35 eV with the supercell's settings. Unless it is said below, a deep level stays put while those edges move, so its depth changes by that edge's shift.", "The level (+1/0) is shallow: no deeper state of its electron was found by a search that began in PBEsol, and a hydrogen-like model with a calculated band mass of 0.35 free-electron masses binds it by roughly 0.032 eV.", "At a charge of +1, it has 5 Mg at 2.10 to 2.21 Å and 1 Zn at 2.39 Å, where O had 5 Mg at 2.11 Å and 1 Zn at 2.13 Å.", "These energies put the crystal 24 meV per atom above its competing phases of other formulas, which is within the functional's error, so it is taken as level with them, which narrows the chemical potentials' range or fixes them.", "At a charge of −1 the extra electrons spread widely from each of the search's usual starting structures that settled in PBEsol, whose conduction band lies too low. So four distorted starting structures were relaxed again at a k-point where that band lies 0.56 eV higher. The lowest structure that kept those electrons localised was relaxed in r²SCAN at the usual k-point, and kept them there too.", "With the Fermi level at the valence-band top, the formation energy is 7.99 eV at a charge of −1. By these runs that charge is never stable, and in a larger cell the defect may not keep it.", "F₂ and O₂ are taken as no richer than at 1000 K and 1 bar, and all else is at 0 K. With the Fermi level less than 1.80 eV above the valence-band top its energy is below zero, so it would form until it had pushed the Fermi level back.", "Only the nearest neighbours are listed, so longer bonds may be left out. HSE06 often makes so wide a gap too narrow, by a few tenths of an eV or, in the widest, by over 2 eV, so levels may lie further from one edge or both than is given, and one just inside the true gap may be missed. The edges' error also passes into the formation energies of charged states, and of those with a shallow or localised carrier.", "Another form of this crystal is 2 meV per atom lower, so this one may be unstable to a distortion that this supercell can't hold."]}, "run_times": {"this_property": ["Our DFT code, r²SCAN single point (8 atoms, 128 k-points): 5 s on 4 vCPUs (AMD EPYC).", "Our DFT code, HSE06 single point with band energies (8 atoms, 147 k-points, bands at 3 k-points): 23 s on 16 vCPUs (AMD EPYC).", "Our DFT code, r²SCAN single point with band energies (8 atoms, 288 k-points, bands at 4 k-points): 7 s on 4 vCPUs (AMD EPYC).", "Our DFT code, r²SCAN DFPT Γ-point phonons, permittivity and Born charges with their ground state (8 atoms, 128 k-points, further k-points of its own for the field's response): 21 s on 4 vCPUs (AMD EPYC).", "pydefect, finite-size charge corrections, 16 runs: 2 to 3 s each on 4 vCPUs, summing to 35 s.", "Its runs, timed or not, include those on the perfect crystal, and any on an element, but not those behind its hull of competing phases."]}}